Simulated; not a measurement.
{"formula": "Y2NiSi3", "space_group": "P6/mmm", "property": "electric field gradients and quadrupole couplings", "method": {"name": "r²SCAN", "program": "our DFT code", "known_error": "In our tests on 74 crystals, 83 quadrupole couplings of various elements lay typically 10% from the measured ones, and within 25% four times in five, though small ones can be far off."}, "notes": ["The gradients are for atoms at rest. Vzz is the tensor's principal value of largest size. A coupling is the size of eQVzz/h, for the isotope's tabulated quadrupole moment Q (Stone, IAEA, INDC(NDS)-0833, 2021). A site's number counts its element's sites in the structure's order.", "The gradient at Ni is less sure than the known error says. In our repeats of gradients over 0.3 × 10²¹ V/m² that passed our other checks, our DFT code's and VASP's sizes differed by over a quarter at 17 of 48 sites of Ni and 12 of 44 of Ir, against 4% of all others."], "caution": "Some of these results are doubtful; see the notes after them.", "values": {"sites": {"Y1": {"Vzz_1e21_V_per_m2": 1.6, "asymmetry": 0.0}, "Y2": {"Vzz_1e21_V_per_m2": 3.8, "asymmetry": 0.58}, "Ni": {"Vzz_1e21_V_per_m2": 0.32, "asymmetry": 0.0, "Vzz_axis": "along c", "isotope": "61Ni", "quadrupole_coupling_size_MHz": 1.24, "highest_NQR_line_MHz": 0.622}, "Si": {"Vzz_1e21_V_per_m2": 1.88, "asymmetry": 0.86}}}, "structure": {"cell": {"a": 7.912, "c": 4.083}, "sites": [["Y", "1a", 0, 0, 0], ["Y", "3f", 0.5, 0, 0], ["Ni", "2d", "1/3", "2/3", 0.5], ["Si", "6m", 0.1716, 0.3432, 0.5]], "relaxed_in": "r²SCAN", "starting_structure": "a guess, made by putting other elements into another crystal's structure, and relaxing or resizing it with learned potentials"}, "ground_state": {"method": "r²SCAN", "program": "our DFT code", "energy_above_hull_meV_per_atom": 0, "magnetic_order": "none"}, "notes_on_the_results": {"notes": ["By Löwdin's projections, Ni's d orbitals hold 8.91 electrons, and dxy + dx²−y² − (dxz + dyz)/2 − dz² is −0.13, with z along the axis of Vzz. These counts move charge from anions to cations, so they compare only between sites with like neighbours, and to about 0.03 electron. A positive imbalance makes Vzz more positive, but uneven p orbitals, which aren't counted, often outweigh it.", "At Y1, Y2 and Si, a coarser mesh of k-points may change the gradient by up to a quarter, or by 0.04 × 10²¹ V/m² where it is small.", "Where the asymmetry is near 1, Vzz's sign and axis say little."]}, "run_times": {"this_property": ["Our DFT code, r²SCAN single point with electric field gradients (12 atoms, 1,024 k-points): 11 s on 16 vCPUs (AMD EPYC).", "Our DFT code, r²SCAN single point with electric field gradients (12 atoms, 588 k-points): 20 s on 4 vCPUs (AMD EPYC).", "Our DFT code, r²SCAN single point (12 atoms, 588 k-points): 24 s on 4 vCPUs (AMD EPYC).", "Together these used 5.9 vCPU-minutes."]}}